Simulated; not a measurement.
{"formula": "Ca2Bi2Se5", "space_group": "P-3m1", "property": "point defect", "of": {"defect": "Se on Bi's site"}, "method": {"name": "r²SCAN+rVV10 supercell at one k-point, searched from several starting structures in PBEsol, corrected for its size, and set against HSE06's band edges", "program": "VASP 6.6.1, with our DFT code for the band edges and the permittivity, and pydefect 0.10.1 for the correction"}, "notes": ["Charges from +1 to −1 were calculated, in a supercell of 63 atoms whose images lie 11.0 Å apart. There, at one mean-value k-point, away from Γ, VASP relaxed twelve defect structures with PBEsol, and then, with r²SCAN+rVV10, the best at each charge that the defect held. A relaxation stops, often at its first step in the second functional, once it is predicted to gain under 4 meV more in the first or 8 meV in the second, and that gain is counted. One that runs out of steps may have up to 50 meV left. The size correction (after Kumagai and Oba) uses a static permittivity of 12 to 37 by axis.", "Only the nearest neighbours are listed, so longer bonds may be left out.", "The remaining notes are on the crystal's structure and ground state.", "The ground state's two gaps alone don't show whether spin–orbit coupling has inverted the bands.", "Without spin–orbit coupling, the gap in r²SCAN+rVV10 of a compound of Pb, Bi or Po can be far wider than the real one, as it is in PbTe and Bi₂Te₃.", "With spin–orbit coupling a gap in r²SCAN+rVV10 is usually too narrow, unless the bands are inverted, so it needn't be nearer the real one than the gap without."], "structure": {"cell": {"a": 4.163, "c": 16.638}, "sites": [["Ca", "2d", "1/3", "2/3", 0.1027], ["Bi", "2c", 0, 0, 0.3227], ["Se", "1a", 0, 0, 0], ["Se", "2d", "1/3", "2/3", 0.4147], ["Se", "2d", "1/3", "2/3", 0.7955]], "relaxed_in": "r²SCAN+rVV10", "starting_structure": "a calculated one, made by putting other elements into a structure from the Materials Project or the Crystallography Open Database and relaxing it with the learned potential PET-OMat"}, "values": {"host_band_gap_eV": 1.44, "stable_charges": [1, -1], "further_charges_may_be_stable": true, "transition_levels": [{"charges": "+1/-1", "above_valence_band_eV": 0.58, "below_conduction_band_eV": 0.87}], "formation_energy_with_fermi_level_at_valence_band_top_eV": {"+1": 0.59, "0": 1.19, "-1": 1.74}, "formation_energy_with_fermi_level_in_mid_gap_eV": 1.02, "growth_for_these_energies": {"favours_the_defect": "most", "chemical_potentials_from_elements_at_0_K_eV": {"Se": 0.0, "Bi": -1.1}, "in_equilibrium_with": ["the phases into which the crystal would decompose, in its place", "elemental Se", "solid Bi₂Se₃ from the Materials Project"]}, "opposite_growth": {"chemical_potentials_from_elements_at_0_K_eV": {"Se": -0.73, "Bi": 0.0}, "in_equilibrium_with": ["the phases into which the crystal would decompose, in its place", "elemental Bi", "solid Bi₂Se₃ from the Materials Project"], "adds_to_formation_energy_eV": 1.83}, "capture_of_a_carrier": {"charge_before": 1, "captures": "electron", "zero_phonon_line_eV": 0.85, "relaxation_energy_eV": 0.74, "mean_phonon_energy_meV": 12, "huang_rhys_factor": 64.6, "classical_barrier_to_nonradiative_capture_eV": 0.0, "emission_peak_if_radiative_eV": null, "emission_width_at_300_K_eV": null}}, "ground_state": {"method": "r²SCAN+rVV10", "program": "our DFT code", "energy_above_hull_meV_per_atom": 15, "magnetic_order": "none"}, "notes_on_the_results": {"notes": ["Aligned by the mean electrostatic potential, HSE06's valence-band top lies 0.20 eV below r²SCAN+rVV10's, and its conduction-band bottom 0.05 eV above r²SCAN+rVV10's, whose gap is 1.19 eV with the supercell's settings. These values leave out spin–orbit coupling, which narrows the ground state's gap by 0.69 eV. Unless it is said below, a deep level stays put while those edges move, so its depth changes by that edge's shift.", "The level (+1/−1) takes more than one electron at once, but there the charge 0 lies 0.02 eV higher, so near that a negative U isn't shown.", "At a charge of +1, it has 6 Se at 2.46 to 3.19 Å, where Bi had 6 Se at 2.85 to 3.11 Å. At a charge of −1, it has 3 Se at 2.55 to 2.60 Å, where Bi had 6 Se at 2.85 to 3.11 Å (of which 3 Se are now 4.13 Å away), and lies 1.3 Å off the site.", "These energies put the crystal 15 meV per atom above its competing phases of other formulas, which is within the functional's error, so it is taken as level with them, which narrows the chemical potentials' range or fixes them.", "At a charge of +1 the defect can capture an electron from the conduction-band bottom, which frees 0.85 eV. The atoms then move, by 6.4 amu^½ Å in mass-weighted distance, and give 0.74 eV to phonons, so the emission peaks at 0.10 eV. Of that relaxation, 0.12 eV is the correction for the cell's size, mostly for the ions' polarisation beyond it. The motion and its forces are only those within the cell. By the forces that set off that motion, the phonons' mean energy is 12 meV, and so the Huang–Rhys factor is 65. That makes the band 0.22 eV wide at half its height in the cold, and 0.47 eV at 300 K. The two states' parabolas cross 0.00 eV up, which is the classical barrier to capture without light. Any error in HSE06's gap passes into these energies. This capture is at the level (+1/0), 0.59 eV above the valence-band top and 0.85 eV below the conduction-band bottom. That isn't among the levels above, since the state at a charge of 0 misses being stable by 0.02 eV where it comes nearest. In that state, with one unpaired electron and 74% of the atoms' spin on two Se, it has 3 Se at 2.40 to 3.05 Å, where Bi had 6 Se at 2.85 to 3.11 Å (of which 3 Se are now 3.32 to 3.35 Å away), and lies 0.3 Å off the site. Stiff modes rule the phonons' mean energy, so the Huang–Rhys factor is a lower bound. By these energies so much of what the capture frees goes to phonons that it would hardly give light, so its peak and width are only for information. In our tests in GaN, this method's emission peaks were 0.15 to 0.9 eV too low."], "on_the_method": {"known_error": "This sort of defect wasn't checked systematically, but donors' levels deeper than 0.1 eV were 0.4 eV from measured ones on average, and anion vacancies' 0.6 eV; formation energies were 0.5 eV off for Schottky and Frenkel pairs, nearly all in halides, and a like calculation of neutral oxygen vacancies was 0.8 eV off."}}, "run_times": {"this_property": ["Our DFT code, r²SCAN single point, 2 runs (9 atoms): 6 s (36 k-points) and 13 s (225 k-points) on 4 vCPUs (AMD EPYC).", "Our DFT code, r²SCAN single point with band energies, 2 runs (9 atoms, 36 k-points): 7 s (bands at 5 k-points) and 18 s (bands at 59 k-points) on 4 vCPUs (AMD EPYC).", "Our DFT code, HSE06 single point (9 atoms, 98 k-points): 47 s on 16 vCPUs (AMD EPYC).", "Our DFT code, r²SCAN single point with band energies (9 atoms, 98 k-points, bands at 4 k-points): 9 s on 4 vCPUs (AMD EPYC).", "Our DFT code, r²SCAN DFPT Γ-point phonons, permittivity and Born charges with their ground state (9 atoms, 144 k-points, further k-points of its own for the field's response): 55 s on 16 vCPUs (AMD EPYC).", "pydefect, finite-size charge corrections, 18 runs: 2 to 4 s each on 4 vCPUs (AMD EPYC), summing to 47 s.", "Its runs, timed or not, include those on the perfect crystal, and any on an element, but not those behind its hull of competing phases."]}}